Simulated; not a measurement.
{"formula": "PdBi2", "space_group": "I4/mmm", "property": "optical response and colour of a metal", "method": {"name": "r²SCAN+rVV10", "program": "dft", "known_error": "In our tests on 21 metals, its reflectance near 633 nm missed the measured one by 4 percentage points in the median, but by 19 to 28 in copper, TiN and AuAl₂, and in an earlier test by 38 in VN."}, "notes": ["The spectrum is that of independent particles, without local fields or spin–orbit coupling. The free electrons' damping isn't calculated, but taken as 0.1 eV. The transitions between bands are smeared by 0.1 eV, and their lifetimes, which would smooth peaks and dips, are left out.", "A reflectance is a flat surface's at normal incidence, and the colour is that of its mirror reflection in daylight. They and ε are means over polarisations. The film is free-standing and has that mean ε, and the sunlight is AM1.5G. The sphere is far smaller than the wavelength, and a value for a range is a mean over photon energy. The dip is the lowest clear local minimum from 390 to 750 nm, and its place is only rough.", "Local fields would change ε most for light polarised perpendicular to its layers.", "The lowest plasmon is taken as the first energy at which ε₁ rises through zero with an ε₂ under 2, or under 5 if that zero is sharp. The strongest peak of energy loss can lie far higher. Over 8 eV ε₁ often grazes zero, so the plasmon can be many eV wide, and another zero could have counted. Its energy hasn't been tested against measurement.", "The remaining notes are on the crystal's structure and ground state.", "A real form can lie above another if it is made at high pressure or temperature. DFT can also misrank two forms, as r²SCAN puts rutile above anatase, and hcp Co above bcc."], "values": {"unscreened_plasma_energy_of_free_electrons_eV": 6.45, "least_unscreened_plasma_energy_over_polarisations_eV": 5.65, "polarisation_of_plasmon_and_onset": "across c", "lowest_plasmon_eV": 13.82, "interband_onset_eV": null, "reflectance_percent": {"450 nm": 62, "550 nm": 61, "633 nm": 62, "650 nm": 63}, "permittivity_at_633_nm": {"ε1": -5.2, "ε2": 27}, "dip_in_reflectance": {"wavelength_nm": 580, "reflectance_percent": 59}, "interband_ε2": {"0.5 eV": 39, "0.75 eV": 15, "1 eV": 16, "1.25 eV": 20, "1.5 eV": 27, "2 eV": 25, "3 eV": 14, "5 eV": 9.6}, "plasmonic_quality_−ε1/ε2_at_633_nm": 0.19, "colour_CIELAB": {"L*": 82, "a*": -1, "b*": -1, "C*": 1}, "sunlight_absorbed_by_an_opaque_piece_percent": 36, "daylight_through_a_10_nm_film_percent": 16, "width_of_hyperbolic_range_eV": 0.0, "absorption_of_a_small_sphere_in_water_um2_per_um3": {"400 to 700 nm": 12, "700 to 1350 nm": 5.2}, "mean_interband_ε2_from_800_to_2500_nm": 21}, "structure": {"cell": {"a": 3.366, "c": 13.033}, "sites": [["Pd", "2a", 0, 0, 0], ["Bi", "4e", 0, 0, 0.3652]], "relaxed_in": "r²SCAN+rVV10", "starting_structure": "a measured one from the Crystallography Open Database"}, "ground_state": {"method": "r²SCAN+rVV10", "program": "dft", "energy_above_hull_meV_per_atom": 49, "magnetic_order": "none"}, "notes_on_the_results": {"notes": ["The free electrons' plasma energy is 6.45 eV (6.8 across c and 5.7 along c). The plasmon is given for light polarised across c, where the crystal conducts best. That polarisation's ε₁ first rises through zero at 1.33 eV, but with an ε₂ of 26 that is too damped to count as a plasmon. The lowest zero that is sharp, or has little loss, is the plasmon at 13.82 eV.", "Up to 8 eV, the mean ε₂ of the transitions between bands has a local peak of 31 at 1.8 eV. For light polarised across c, the ε₂ of the transitions between bands is already over 1 at 0.3 eV, the lowest energy that is looked at, so no onset is given. A clear window, in which it stays under 1 just above the plasmon, is looked for only where the plasmon lies under 5 eV.", "At 633 nm, depending on the polarisation, it reflects 63% across c and 59% along c, a contrast of 4 points.", "The absorption of a small sphere of it in water has no strong, clear peak between 0.5 and 5 eV, but rises to 57 μm² per μm³ by 5 eV. The sphere's plasmon needs ε₁ near −3.5 and a small ε₂.", "From 3.07 eV to 3.50 eV, ε₁ is negative for one polarisation and positive for another, and that is the widest of several such stretches. But to count as hyperbolic it has to be larger in size than ε₂ in both, and no such range is 0.05 eV wide. Within that stretch it comes nearest at 3.36 eV, where ε is −8.0 + 10i across c and 3.1 + 14i along c.", "The remaining notes are on the crystal's structure and ground state.", "The crystal lies 49 meV per atom above another structure of this formula, one from Alexandria in space group Fm-3m."]}, "run_times": {"this_property": ["r²SCAN+rVV10 single point with independent-particle optics (3 atoms, 800 k-points, 27 empty bands): 6.6 min on 4 vCPUs (AMD EPYC)."]}}